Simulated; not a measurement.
{"material": "amorphous Hf₀.₆Si₀.₄O₁.₂₂N₀.₅₂ on 4H-SiC", "family": "amorphous insulators on GaN and silicon carbide", "design": {"channel": "4H-SiC", "host": "Hf", "guest": "Si", "share": 0.4, "nitrogen": 0.3}, "what": "one periodic stack of amorphous Hf₀.₆Si₀.₄O₁.₂₂N₀.₅₂ and 4H-SiC(0001), with two interfaces", "formula": "Hf24C120H24N24O56Si136", "method": "Quenched from the melt with the learned potential PET-MAD, and partly relaxed in r²SCAN with the channel's inner planes held. The barriers use this stack's line-up, HSE06 edges for the channel, and dielectric-dependent PBE0 edges for the vibrating glass. The channel is two mirrored halves, whose backs are capped with hydrogen and face each other across a gap.", "check_against_measurements": {"summary": "Barriers for holes were compared with 18 photoemission values from three groups, mostly of simple oxides on GaN. A change of insulator within one group's values was 0.63 eV off, against 1.03 eV for predicting no change, but among the metal oxides alone it was hardly better than predicting no change. Barriers for electrons failed the same check (1.6 eV off, no better than no change), and oxynitrides, the interface's own dipole and the other properties are unchecked.", "properties": {"barrier for holes": {"bar": "missed, with an error in a change of 0.63 eV, where 0.5 was allowed and predicting no change gives 1.03", "least_change_taken_as_resolved": "0.65 eV"}}, "failed": {"barrier for electrons": "an error in a change of 1.63 eV, against a bar of 0.50 and 1.60 for predicting no change"}}, "known_limit": "Against 12 measured cases on GaN and SiC, ten of this method's conduction edges were within about 0.8 eV, as often high as low. MgO's was about 3 eV too low, and that of an oxide of Al and Ti 1.5 eV too high. So a change in the barrier for electrons between insulators was no better than predicting none.", "caveats": ["By our own rule, a cell is partly crystallised if its cations' strongest Bragg peak is over half a perfect crystal's. Glassy ones have 0.15 to 0.4 of it, and some lie between.", "The hybrid's gaps of these glasses can miss those of real films by about 2 eV either way. Silica's is 9.9 eV against a measured 8.9 (Afanas'ev and Stesmans, 2000), and MgO's barriers on GaN are 2.3 eV for holes and 0.1 for electrons, against a measured 1.2 and 2.8 (Supardan and colleagues, 2019)."], "against_photoemission": "This very pair wasn't compared. In the check's HfO₂ on 4H-SiC, the insulator's conduction edge over the channel's valence edge is 0.23 eV above one group's measured value, and the barrier for holes is 0.57 eV above one group's measured value. Nitrogen moves the valence edge, and this design may miss by another amount.", "quench_ps": 13.8, "partly_crystallised": false, "strongest_bragg_peak_of_the_cations": 0.183, "barriers_ev": {"electrons": 0.495, "holes": 1.515}, "r2scan_gap_at_one_k_point_ev": 1.886, "largest_force_left_ev_angstrom": 0.047, "structure_from_learned_potential": {"lattice_angstrom": [[9.228, 5.328, 0.0], [-9.228, 5.328, 0.0], [0.0, 0.0, 46.24]], "sites_fractional": [["Si", 0.9976, 0.5008, 0.5938], ["Si", 0.1618, 0.835, 0.5934], ["Si", 0.0031, 0.0066, 0.5902], ["Si", 0.1677, 0.3388, 0.5929], ["Si", 0.334, 0.6691, 0.5936], ["Si", 0.335, 0.1735, 0.5921], ["Si", 0.505, 0.5031, 0.5945], ["Si", 0.666, 0.8354, 0.5945], ["Si", 0.5002, 0.0008, 0.5934], ["Si", 0.6617, 0.3324, 0.5934], ["Si", 0.8324, 0.672, 0.5908], ["Si", 0.8325, 0.1646, 0.5944], ["C", 0.1655, 0.6686, 0.5802], ["C", 0.3318, 0.0014, 0.5805], ["C", 0.1692, 0.1741, 0.5783], ["C", 0.3356, 0.5029, 0.5803], ["C", 0.4999, 0.8342, 0.5797], ["C", 0.501, 0.3369, 0.578], ["C", 0.6654, 0.6704, 0.5791], ["C", 0.8313, 0.0006, 0.5791], ["C", 0.6679, 0.1683, 0.5801], ["C", 0.8314, 0.5013, 0.5804], ["C", 0.0002, 0.8365, 0.5775], ["C", 0.998, 0.334, 0.58], ["Si", 0.1665, 0.6671, 0.5388], ["Si", 0.333, 0.0, 0.5388], ["Si", 0.1675, 0.1686, 0.5378], ["Si", 0.334, 0.5003, 0.5389], ["Si", 0.5001, 0.8332, 0.5387], ["Si", 0.5003, 0.3342, 0.5381], ["Si", 0.6659, 0.6673, 0.5384], ["Si", 0.8321, 0.9997, 0.5384], ["Si", 0.6671, 0.1669, 0.5388], ["Si", 0.8327, 0.4998, 0.5386], ["Si", 0.0002, 0.8337, 0.5375], ["Si", 0.9993, 0.3331, 0.5387], ["C", 0.1667, 0.5, 0.5247], ["C", 0.3333, 0.8333, 0.5247], ["C", 0.1667, 1.0, 0.5247], ["C", 0.3333, 0.3333, 0.5247], ["C", 0.5, 0.6667, 0.5247], ["C", 0.5, 0.1667, 0.5247], ["C", 0.6667, 0.5, 0.5247], ["C", 0.8333, 0.8333, 0.5247], ["C", 0.6667, 1.0, 0.5247], ["C", 0.8333, 0.3333, 0.5247], ["C", 0.0, 0.6667, 0.5247], ["C", 0.0, 0.1667, 0.5247], ["Si", 0.1667, 0.5, 0.4837], ["Si", 0.3333, 0.8333, 0.4837], ["Si", 0.1667, 1.0, 0.4837], ["Si", 0.3333, 0.3333, 0.4837], ["Si", 0.5, 0.6667, 0.4837], ["Si", 0.5, 0.1667, 0.4837], ["Si", 0.6667, 0.5, 0.4837], ["Si", 0.8333, 0.8333, 0.4837], ["Si", 0.6667, 1.0, 0.4837], ["Si", 0.8333, 0.3333, 0.4837], ["Si", 0.0, 0.6667, 0.4837], ["Si", 0.0, 0.1667, 0.4837], ["C", 0.1667, 0.6667, 0.4701], ["C", 0.3333, 0.0, 0.4701], ["C", 0.1667, 0.1667, 0.4701], ["C", 0.3333, 0.5, 0.4701], ["C", 0.5, 0.8333, 0.4701], ["C", 0.5, 0.3333, 0.4701], ["C", 0.6667, 0.6667, 0.4701], ["C", 0.8333, 0.0, 0.4701], ["C", 0.6667, 0.1667, 0.4701], ["C", 0.8333, 0.5, 0.4701], ["C", 0.0, 0.8333, 0.4701], ["C", 0.0, 0.3333, 0.4701], ["Si", 0.1667, 0.6667, 0.4293], ["Si", 0.3333, 0.0, 0.4293], ["Si", 0.1667, 0.1667, 0.4293], ["Si", 0.3333, 0.5, 0.4293], ["Si", 0.5, 0.8333, 0.4293], ["Si", 0.5, 0.3333, 0.4293], ["Si", 0.6667, 0.6667, 0.4293], ["Si", 0.8333, 0.0, 0.4293], ["Si", 0.6667, 0.1667, 0.4293], ["Si", 0.8333, 0.5, 0.4293], ["Si", 0.0, 0.8333, 0.4293], ["Si", 0.0, 0.3333, 0.4293], ["C", 1.0, 0.5, 0.4158], ["C", 0.1667, 0.8333, 0.4158], ["C", 0.0, 0.0, 0.4158], ["C", 0.1667, 0.3333, 0.4158], ["C", 0.3333, 0.6667, 0.4158], ["C", 0.3333, 0.1667, 0.4158], ["C", 0.5, 0.5, 0.4158], ["C", 0.6667, 0.8333, 0.4158], ["C", 0.5, 1.0, 0.4158], ["C", 0.6667, 0.3333, 0.4158], ["C", 0.8333, 0.6667, 0.4158], ["C", 0.8333, 0.1667, 0.4158], ["Si", 1.0, 0.5, 0.3748], ["Si", 0.1667, 0.8333, 0.3748], ["Si", 0.0, 0.0, 0.3748], ["Si", 0.1667, 0.3333, 0.3748], ["Si", 0.3333, 0.6667, 0.3748], ["Si", 0.3333, 0.1667, 0.3748], ["Si", 0.5, 0.5, 0.3748], ["Si", 0.6667, 0.8333, 0.3748], ["Si", 0.5, 1.0, 0.3748], ["Si", 0.6667, 0.3333, 0.3748], ["Si", 0.8333, 0.6667, 0.3748], ["Si", 0.8333, 0.1667, 0.3748], ["C", 0.1667, 0.6667, 0.3612], ["C", 0.3333, 0.0, 0.3612], ["C", 0.1667, 0.1667, 0.3612], ["C", 0.3333, 0.5, 0.3612], ["C", 0.5, 0.8333, 0.3612], ["C", 0.5, 0.3333, 0.3612], ["C", 0.6667, 0.6667, 0.3612], ["C", 0.8333, 0.0, 0.3612], ["C", 0.6667, 0.1667, 0.3612], ["C", 0.8333, 0.5, 0.3612], ["C", 0.0, 0.8333, 0.3612], ["C", 0.0, 0.3333, 0.3612], ["H", 0.1667, 0.6667, 0.3381], ["H", 0.3333, 0.0, 0.3381], ["H", 0.1667, 0.1667, 0.3381], ["H", 0.3333, 0.5, 0.3381], ["H", 0.5, 0.8333, 0.3381], ["H", 0.5, 0.3333, 0.3381], ["H", 0.6667, 0.6667, 0.3381], ["H", 0.8333, 0.0, 0.3381], ["H", 0.6667, 0.1667, 0.3381], ["H", 0.8333, 0.5, 0.3381], ["H", 0.0, 0.8333, 0.3381], ["H", 0.0, 0.3333, 0.3381], ["Si", 0.0006, 0.5041, 0.9986], ["Si", 0.1668, 0.8345, 0.9991], ["Si", 0.9982, 0.9965, 0.0001], ["Si", 0.1722, 0.3338, 0.9995], ["Si", 0.3345, 0.6682, 0.0015], ["Si", 0.3328, 0.1596, 0.9985], ["Si", 0.5003, 0.4997, 0.0004], ["Si", 0.6597, 0.8332, 0.0005], ["Si", 0.4995, 0.0042, 0.0017], ["Si", 0.6693, 0.3364, 0.0006], ["Si", 0.8338, 0.6684, 0.0007], ["Si", 0.8366, 0.1736, 0.0005], ["C", 0.1665, 0.6681, 0.0131], ["C", 0.3309, 0.9978, 0.0147], ["C", 0.1664, 0.1635, 0.0125], ["C", 0.3355, 0.5013, 0.0139], ["C", 0.4979, 0.8356, 0.0148], ["C", 0.4982, 0.331, 0.0128], ["C", 0.6664, 0.6677, 0.0134], ["C", 0.8327, 0.0009, 0.0129], ["C", 0.6685, 0.1698, 0.014], ["C", 0.8347, 0.5027, 0.0139], ["C", 0.0003, 0.8328, 0.0135], ["C", 0.0052, 0.3382, 0.0129], ["Si", 0.1665, 0.6671, 0.0542], ["Si", 0.3324, 0.9994, 0.0548], ["Si", 0.1666, 0.1659, 0.0539], ["Si", 0.3336, 0.5001, 0.0546], ["Si", 0.4995, 0.8337, 0.0551], ["Si", 0.4993, 0.3324, 0.0541], ["Si", 0.6666, 0.6667, 0.0545], ["Si", 0.8334, 0.0003, 0.0542], ["Si", 0.667, 0.1674, 0.0547], ["Si", 0.8339, 0.5005, 0.0545], ["Si", 0.0004, 0.8333, 0.0545], ["Si", 0.0013, 0.3346, 0.054], ["C", 0.1667, 0.5, 0.0679], ["C", 0.3333, 0.8333, 0.0679], ["C", 0.1667, 1.0, 0.0679], ["C", 0.3333, 0.3333, 0.0679], ["C", 0.5, 0.6667, 0.0679], ["C", 0.5, 0.1667, 0.0679], ["C", 0.6667, 0.5, 0.0679], ["C", 0.8333, 0.8333, 0.0679], ["C", 0.6667, 1.0, 0.0679], ["C", 0.8333, 0.3333, 0.0679], ["C", 0.0, 0.6667, 0.0679], ["C", 0.0, 0.1667, 0.0679], ["Si", 0.1667, 0.5, 0.1089], ["Si", 0.3333, 0.8333, 0.1089], ["Si", 0.1667, 1.0, 0.1089], ["Si", 0.3333, 0.3333, 0.1089], ["Si", 0.5, 0.6667, 0.1089], ["Si", 0.5, 0.1667, 0.1089], ["Si", 0.6667, 0.5, 0.1089], ["Si", 0.8333, 0.8333, 0.1089], ["Si", 0.6667, 1.0, 0.1089], ["Si", 0.8333, 0.3333, 0.1089], ["Si", 0.0, 0.6667, 0.1089], ["Si", 0.0, 0.1667, 0.1089], ["C", 0.1667, 0.6667, 0.1225], ["C", 0.3333, 0.0, 0.1225], ["C", 0.1667, 0.1667, 0.1225], ["C", 0.3333, 0.5, 0.1225], ["C", 0.5, 0.8333, 0.1225], ["C", 0.5, 0.3333, 0.1225], ["C", 0.6667, 0.6667, 0.1225], ["C", 0.8333, 0.0, 0.1225], ["C", 0.6667, 0.1667, 0.1225], ["C", 0.8333, 0.5, 0.1225], ["C", 0.0, 0.8333, 0.1225], ["C", 0.0, 0.3333, 0.1225], ["Si", 0.1667, 0.6667, 0.1634], ["Si", 0.3333, 0.0, 0.1634], ["Si", 0.1667, 0.1667, 0.1634], ["Si", 0.3333, 0.5, 0.1634], ["Si", 0.5, 0.8333, 0.1634], ["Si", 0.5, 0.3333, 0.1634], ["Si", 0.6667, 0.6667, 0.1634], ["Si", 0.8333, 0.0, 0.1634], ["Si", 0.6667, 0.1667, 0.1634], ["Si", 0.8333, 0.5, 0.1634], ["Si", 0.0, 0.8333, 0.1634], ["Si", 0.0, 0.3333, 0.1634], ["C", 1.0, 0.5, 0.1769], ["C", 0.1667, 0.8333, 0.1769], ["C", 0.0, 0.0, 0.1769], ["C", 0.1667, 0.3333, 0.1769], ["C", 0.3333, 0.6667, 0.1769], ["C", 0.3333, 0.1667, 0.1769], ["C", 0.5, 0.5, 0.1769], ["C", 0.6667, 0.8333, 0.1769], ["C", 0.5, 1.0, 0.1769], ["C", 0.6667, 0.3333, 0.1769], ["C", 0.8333, 0.6667, 0.1769], ["C", 0.8333, 0.1667, 0.1769], ["Si", 1.0, 0.5, 0.2178], ["Si", 0.1667, 0.8333, 0.2178], ["Si", 0.0, 0.0, 0.2178], ["Si", 0.1667, 0.3333, 0.2178], ["Si", 0.3333, 0.6667, 0.2178], ["Si", 0.3333, 0.1667, 0.2178], ["Si", 0.5, 0.5, 0.2178], ["Si", 0.6667, 0.8333, 0.2178], ["Si", 0.5, 1.0, 0.2178], ["Si", 0.6667, 0.3333, 0.2178], ["Si", 0.8333, 0.6667, 0.2178], ["Si", 0.8333, 0.1667, 0.2178], ["C", 0.1667, 0.6667, 0.2314], ["C", 0.3333, 0.0, 0.2314], ["C", 0.1667, 0.1667, 0.2314], ["C", 0.3333, 0.5, 0.2314], ["C", 0.5, 0.8333, 0.2314], ["C", 0.5, 0.3333, 0.2314], ["C", 0.6667, 0.6667, 0.2314], ["C", 0.8333, 0.0, 0.2314], ["C", 0.6667, 0.1667, 0.2314], ["C", 0.8333, 0.5, 0.2314], ["C", 0.0, 0.8333, 0.2314], ["C", 0.0, 0.3333, 0.2314], ["H", 0.1667, 0.6667, 0.2546], ["H", 0.3333, 0.0, 0.2546], ["H", 0.1667, 0.1667, 0.2546], ["H", 0.3333, 0.5, 0.2546], ["H", 0.5, 0.8333, 0.2546], ["H", 0.5, 0.3333, 0.2546], ["H", 0.6667, 0.6667, 0.2546], ["H", 0.8333, 0.0, 0.2546], ["H", 0.6667, 0.1667, 0.2546], ["H", 0.8333, 0.5, 0.2546], ["H", 0.0, 0.8333, 0.2546], ["H", 0.0, 0.3333, 0.2546], ["O", 0.4775, 0.3655, 0.9171], ["Si", 0.9933, 0.8519, 0.6403], ["Si", 0.68, 0.0445, 0.8916], ["Si", 0.4266, 0.6292, 0.8842], ["Hf", 0.6765, 0.6777, 0.6598], ["O", 0.5099, 0.9964, 0.6281], ["O", 0.9577, 0.4407, 0.8729], ["N", 0.3403, 0.4501, 0.8778], ["O", 0.5059, 0.146, 0.7903], ["O", 0.8716, 0.7616, 0.729], ["O", 0.1566, 0.3419, 0.6295], ["Hf", 0.8139, 0.5389, 0.716], ["O", 0.6367, 0.9215, 0.9165], ["O", 0.7607, 0.9771, 0.8685], ["Si", 0.7973, 0.233, 0.7031], ["Hf", 0.1235, 0.406, 0.8764], ["Hf", 0.5109, 0.2251, 0.8914], ["O", 0.8775, 0.1352, 0.6906], ["O", 0.7361, 0.5489, 0.6803], ["Si", 0.8729, 0.1011, 0.7741], ["O", 0.8257, 0.8295, 0.8389], ["N", 0.6412, 0.8411, 0.9641], ["O", 0.6842, 0.3536, 0.9652], ["N", 0.1294, 0.4407, 0.9186], ["N", 0.9638, 0.0694, 0.8018], ["Hf", 0.6218, 0.9973, 0.6616], ["N", 0.672, 0.84, 0.6919], ["O", 0.343, 0.6715, 0.9656], ["N", 0.3738, 0.8465, 0.9261], ["O", 0.2523, 0.8391, 0.7328], ["N", 0.0653, 0.1864, 0.8649], ["Si", 0.2377, 0.7542, 0.7631], ["N", 0.3055, 0.3824, 0.7371], ["Hf", 0.4847, 0.9682, 0.8086], ["N", 0.984, 0.6761, 0.8364], ["N", 0.0193, 0.0117, 0.6268], ["O", 0.1682, 0.4153, 0.6866], ["O", 0.8083, 0.6507, 0.9102], ["O", 0.1288, 0.8298, 0.629], ["O", 0.1212, 0.1439, 0.6882], ["Hf", 0.3332, 0.4314, 0.9312], ["O", 0.5071, 0.4984, 0.9644], ["Si", 0.499, 0.3323, 0.6425], ["Hf", 0.8211, 0.0077, 0.9446], ["Hf", 0.3149, 0.3426, 0.695], ["N", 0.916, 0.4101, 0.7133], ["O", 0.7024, 0.1538, 0.7318], ["N", 0.8431, 0.1864, 0.9635], ["O", 0.4885, 0.568, 0.6895], ["Si", 0.343, 0.9847, 0.9467], ["N", 0.001, 0.515, 0.9615], ["O", 0.395, 0.8266, 0.7786], ["Si", 0.9298, 0.0748, 0.8856], ["Si", 0.6818, 0.8364, 0.8458], ["O", 0.0921, 0.9447, 0.8206], ["O", 0.3505, 0.1996, 0.627], ["O", 0.3117, 0.6808, 0.8749], ["Hf", 0.6789, 0.2558, 0.7659], ["O", 0.5704, 0.6851, 0.8623], ["O", 0.2945, 0.3564, 0.8176], ["O", 0.4118, 0.2415, 0.8567], ["O", 0.6627, 0.8327, 0.6306], ["Hf", 0.6684, 0.4914, 0.9383], ["Si", 0.9227, 0.8963, 0.8089], ["Hf", 0.1094, 0.4164, 0.7323], ["Si", 0.1375, 0.8101, 0.8211], ["O", 0.3336, 0.1297, 0.9637], ["N", 0.5272, 0.5001, 0.6313], ["O", 0.6971, 0.4952, 0.8525], ["O", 0.203, 0.3367, 0.9651], ["O", 0.8455, 0.7037, 0.6263], ["N", 0.6452, 0.4179, 0.7438], ["O", 0.8374, 0.1473, 0.6304], ["Hf", 0.4977, 0.4673, 0.7594], ["O", 0.5961, 0.8727, 0.8234], ["O", 0.1831, 0.6953, 0.6841], ["N", 0.8546, 0.1598, 0.905], ["N", 0.8369, 0.7554, 0.7868], ["O", 0.1357, 0.7776, 0.7865], ["O", 0.8331, 0.6716, 0.9643], ["Hf", 0.1639, 0.5516, 0.6555], ["O", 0.4573, 0.3009, 0.6762], ["O", 0.3891, 0.7089, 0.7182], ["N", 0.4643, 0.6458, 0.9196], ["N", 0.5497, 0.0623, 0.8773], ["Hf", 0.1486, 0.164, 0.8272], ["N", 0.1698, 0.8425, 0.9605], ["Si", 0.7759, 0.7796, 0.755], ["O", 0.7338, 0.1061, 0.7869], ["Hf", 0.8946, 0.9504, 0.7037], ["O", 0.986, 0.2449, 0.7566], ["O", 0.0006, 0.499, 0.6294], ["O", 0.9427, 0.9643, 0.9085], ["Hf", 0.3132, 0.8734, 0.8829], ["O", 0.5699, 0.4994, 0.8029], ["Hf", 0.9843, 0.8117, 0.9324], ["Si", 0.3199, 0.8031, 0.7041], ["O", 0.4886, 0.0137, 0.9666], ["N", 0.9208, 0.8471, 0.6724], ["O", 0.447, 0.9284, 0.6859], ["Hf", 0.1743, 0.652, 0.9351], ["O", 0.3254, 0.661, 0.6292], ["N", 0.3024, 0.8908, 0.837], ["O", 0.8145, 0.4165, 0.7922], ["O", 0.3408, 0.055, 0.9125], ["Hf", 0.4744, 0.4398, 0.8434], ["Hf", 0.8927, 0.3428, 0.9329], ["Hf", 0.0192, 0.1668, 0.6527], ["O", 0.6365, 0.3213, 0.6286], ["Hf", 0.7925, 0.5635, 0.8107], ["O", 0.8317, 0.9584, 0.7514], ["Hf", 0.9013, 0.5875, 0.8754], ["Si", 0.5374, 0.705, 0.7122], ["N", 0.5974, 0.6785, 0.7459], ["Si", 0.4965, 0.7952, 0.9399], ["O", 0.9787, 0.9735, 0.9638], ["O", 0.1636, 0.5815, 0.7576], ["O", 0.689, 0.1948, 0.6762], ["O", 0.7235, 0.3619, 0.9103], ["N", 0.0925, 0.7446, 0.9026]]}, "structure_after_r2scan": {"lattice_angstrom": [[9.228, 5.328, 0.0], [-9.228, 5.328, 0.0], [0.0, 0.0, 46.24]], "sites_fractional": [["Si", 0.998, 0.4996, 0.5933], ["Si", 0.1619, 0.8336, 0.5931], ["Si", 0.0015, 0.0037, 0.5907], ["Si", 0.1669, 0.3362, 0.5924], ["Si", 0.3336, 0.6673, 0.5931], ["Si", 0.3345, 0.1707, 0.5916], ["Si", 0.5043, 0.4998, 0.5943], ["Si", 0.6651, 0.8327, 0.5942], ["Si", 0.5001, 0.9988, 0.593], ["Si", 0.6614, 0.3299, 0.593], ["Si", 0.832, 0.6696, 0.5905], ["Si", 0.8328, 0.1634, 0.5939], ["C", 0.1656, 0.6676, 0.58], ["C", 0.3317, 0.9996, 0.5803], ["C", 0.1678, 0.171, 0.5784], ["C", 0.3353, 0.501, 0.5802], ["C", 0.4995, 0.8324, 0.5794], ["C", 0.5005, 0.3344, 0.5778], ["C", 0.6649, 0.668, 0.5791], ["C", 0.831, 0.9986, 0.5791], ["C", 0.6678, 0.1665, 0.5799], ["C", 0.8311, 0.4994, 0.5803], ["C", 0.9998, 0.8349, 0.5775], ["C", 0.9981, 0.3329, 0.5797], ["Si", 0.1665, 0.667, 0.5387], ["Si", 0.333, 0.9996, 0.5387], ["Si", 0.1671, 0.168, 0.5379], ["Si", 0.334, 0.4999, 0.5388], ["Si", 0.5001, 0.8328, 0.5386], ["Si", 0.5002, 0.3339, 0.5379], ["Si", 0.6657, 0.6669, 0.5384], ["Si", 0.8321, 0.9993, 0.5384], ["Si", 0.6671, 0.1666, 0.5387], ["Si", 0.8326, 0.4994, 0.5386], ["Si", 0.0001, 0.8337, 0.5375], ["Si", 0.9993, 0.3329, 0.5386], ["C", 0.1667, 0.5, 0.5247], ["C", 0.3333, 0.8333, 0.5247], ["C", 0.1667, 1.0, 0.5247], ["C", 0.3333, 0.3333, 0.5247], ["C", 0.5, 0.6667, 0.5247], ["C", 0.5, 0.1667, 0.5247], ["C", 0.6667, 0.5, 0.5247], ["C", 0.8333, 0.8333, 0.5247], ["C", 0.6667, 1.0, 0.5247], ["C", 0.8333, 0.3333, 0.5247], ["C", 0.0, 0.6667, 0.5247], ["C", 0.0, 0.1667, 0.5247], ["Si", 0.1667, 0.5, 0.4837], ["Si", 0.3333, 0.8333, 0.4837], ["Si", 0.1667, 1.0, 0.4837], ["Si", 0.3333, 0.3333, 0.4837], ["Si", 0.5, 0.6667, 0.4837], ["Si", 0.5, 0.1667, 0.4837], ["Si", 0.6667, 0.5, 0.4837], ["Si", 0.8333, 0.8333, 0.4837], ["Si", 0.6667, 1.0, 0.4837], ["Si", 0.8333, 0.3333, 0.4837], ["Si", 0.0, 0.6667, 0.4837], ["Si", 0.0, 0.1667, 0.4837], ["C", 0.1667, 0.6667, 0.4701], ["C", 0.3333, 0.0, 0.4701], ["C", 0.1667, 0.1667, 0.4701], ["C", 0.3333, 0.5, 0.4701], ["C", 0.5, 0.8333, 0.4701], ["C", 0.5, 0.3333, 0.4701], ["C", 0.6667, 0.6667, 0.4701], ["C", 0.8333, 0.0, 0.4701], ["C", 0.6667, 0.1667, 0.4701], ["C", 0.8333, 0.5, 0.4701], ["C", 0.0, 0.8333, 0.4701], ["C", 0.0, 0.3333, 0.4701], ["Si", 0.1667, 0.6667, 0.4293], ["Si", 0.3333, 0.0, 0.4293], ["Si", 0.1667, 0.1667, 0.4293], ["Si", 0.3333, 0.5, 0.4293], ["Si", 0.5, 0.8333, 0.4293], ["Si", 0.5, 0.3333, 0.4293], ["Si", 0.6667, 0.6667, 0.4293], ["Si", 0.8333, 0.0, 0.4293], ["Si", 0.6667, 0.1667, 0.4293], ["Si", 0.8333, 0.5, 0.4293], ["Si", 0.0, 0.8333, 0.4293], ["Si", 0.0, 0.3333, 0.4293], ["C", 1.0, 0.5, 0.4158], ["C", 0.1667, 0.8333, 0.4158], ["C", 0.0, 0.0, 0.4158], ["C", 0.1667, 0.3333, 0.4158], ["C", 0.3333, 0.6667, 0.4158], ["C", 0.3333, 0.1667, 0.4158], ["C", 0.5, 0.5, 0.4158], ["C", 0.6667, 0.8333, 0.4158], ["C", 0.5, 1.0, 0.4158], ["C", 0.6667, 0.3333, 0.4158], ["C", 0.8333, 0.6667, 0.4158], ["C", 0.8333, 0.1667, 0.4158], ["Si", 1.0, 0.5, 0.3748], ["Si", 0.1667, 0.8333, 0.3748], ["Si", 0.0, 0.0, 0.3748], ["Si", 0.1667, 0.3333, 0.3748], ["Si", 0.3333, 0.6667, 0.3748], ["Si", 0.3333, 0.1667, 0.3748], ["Si", 0.5, 0.5, 0.3748], ["Si", 0.6667, 0.8333, 0.3748], ["Si", 0.5, 1.0, 0.3748], ["Si", 0.6667, 0.3333, 0.3748], ["Si", 0.8333, 0.6667, 0.3748], ["Si", 0.8333, 0.1667, 0.3748], ["C", 0.1667, 0.6667, 0.3612], ["C", 0.3333, 0.0, 0.3612], ["C", 0.1667, 0.1667, 0.3612], ["C", 0.3333, 0.5, 0.3612], ["C", 0.5, 0.8333, 0.3612], ["C", 0.5, 0.3333, 0.3612], ["C", 0.6667, 0.6667, 0.3612], ["C", 0.8333, 0.0, 0.3612], ["C", 0.6667, 0.1667, 0.3612], ["C", 0.8333, 0.5, 0.3612], ["C", 0.0, 0.8333, 0.3612], ["C", 0.0, 0.3333, 0.3612], ["H", 0.1667, 0.6667, 0.3381], ["H", 0.3333, 0.0, 0.3381], ["H", 0.1667, 0.1667, 0.3381], ["H", 0.3333, 0.5, 0.3381], ["H", 0.5, 0.8333, 0.3381], ["H", 0.5, 0.3333, 0.3381], ["H", 0.6667, 0.6667, 0.3381], ["H", 0.8333, 0.0, 0.3381], ["H", 0.6667, 0.1667, 0.3381], ["H", 0.8333, 0.5, 0.3381], ["H", 0.0, 0.8333, 0.3381], ["H", 0.0, 0.3333, 0.3381], ["Si", 0.0004, 0.5026, 0.9986], ["Si", 0.1675, 0.8336, 0.9987], ["Si", 0.9981, 0.9945, 0.9999], ["Si", 0.1722, 0.332, 0.9995], ["Si", 0.3346, 0.6663, 0.0012], ["Si", 0.3328, 0.1584, 0.9983], ["Si", 0.5005, 0.4978, 0.0002], ["Si", 0.659, 0.8313, 0.0], ["Si", 0.4996, 0.003, 0.0015], ["Si", 0.6692, 0.3341, 0.0005], ["Si", 0.8333, 0.6664, 0.0007], ["Si", 0.8364, 0.1708, 0.0003], ["C", 0.1671, 0.667, 0.0129], ["C", 0.3313, 0.997, 0.0145], ["C", 0.1662, 0.1619, 0.0124], ["C", 0.3357, 0.4999, 0.0138], ["C", 0.4976, 0.8343, 0.0144], ["C", 0.4985, 0.3296, 0.0126], ["C", 0.6661, 0.6664, 0.0131], ["C", 0.8324, 0.9987, 0.0127], ["C", 0.6688, 0.168, 0.0138], ["C", 0.8342, 0.501, 0.0138], ["C", 0.0004, 0.8312, 0.0133], ["C", 0.0048, 0.3364, 0.0128], ["Si", 0.1665, 0.6669, 0.0541], ["Si", 0.3323, 0.999, 0.0547], ["Si", 0.1665, 0.1654, 0.0539], ["Si", 0.3337, 0.4998, 0.0545], ["Si", 0.4993, 0.8335, 0.0548], ["Si", 0.4993, 0.3321, 0.054], ["Si", 0.6664, 0.6665, 0.0543], ["Si", 0.8332, 0.9997, 0.0541], ["Si", 0.6671, 0.1671, 0.0546], ["Si", 0.8338, 0.5002, 0.0545], ["Si", 0.0005, 0.8329, 0.0544], ["Si", 0.0012, 0.3343, 0.054], ["C", 0.1667, 0.5, 0.0679], ["C", 0.3333, 0.8333, 0.0679], ["C", 0.1667, 1.0, 0.0679], ["C", 0.3333, 0.3333, 0.0679], ["C", 0.5, 0.6667, 0.0679], ["C", 0.5, 0.1667, 0.0679], ["C", 0.6667, 0.5, 0.0679], ["C", 0.8333, 0.8333, 0.0679], ["C", 0.6667, 1.0, 0.0679], ["C", 0.8333, 0.3333, 0.0679], ["C", 0.0, 0.6667, 0.0679], ["C", 0.0, 0.1667, 0.0679], ["Si", 0.1667, 0.5, 0.1089], ["Si", 0.3333, 0.8333, 0.1089], ["Si", 0.1667, 1.0, 0.1089], ["Si", 0.3333, 0.3333, 0.1089], ["Si", 0.5, 0.6667, 0.1089], ["Si", 0.5, 0.1667, 0.1089], ["Si", 0.6667, 0.5, 0.1089], ["Si", 0.8333, 0.8333, 0.1089], ["Si", 0.6667, 1.0, 0.1089], ["Si", 0.8333, 0.3333, 0.1089], ["Si", 0.0, 0.6667, 0.1089], ["Si", 0.0, 0.1667, 0.1089], ["C", 0.1667, 0.6667, 0.1225], ["C", 0.3333, 0.0, 0.1225], ["C", 0.1667, 0.1667, 0.1225], ["C", 0.3333, 0.5, 0.1225], ["C", 0.5, 0.8333, 0.1225], ["C", 0.5, 0.3333, 0.1225], ["C", 0.6667, 0.6667, 0.1225], ["C", 0.8333, 0.0, 0.1225], ["C", 0.6667, 0.1667, 0.1225], ["C", 0.8333, 0.5, 0.1225], ["C", 0.0, 0.8333, 0.1225], ["C", 0.0, 0.3333, 0.1225], ["Si", 0.1667, 0.6667, 0.1634], ["Si", 0.3333, 0.0, 0.1634], ["Si", 0.1667, 0.1667, 0.1634], ["Si", 0.3333, 0.5, 0.1634], ["Si", 0.5, 0.8333, 0.1634], ["Si", 0.5, 0.3333, 0.1634], ["Si", 0.6667, 0.6667, 0.1634], ["Si", 0.8333, 0.0, 0.1634], ["Si", 0.6667, 0.1667, 0.1634], ["Si", 0.8333, 0.5, 0.1634], ["Si", 0.0, 0.8333, 0.1634], ["Si", 0.0, 0.3333, 0.1634], ["C", 1.0, 0.5, 0.1769], ["C", 0.1667, 0.8333, 0.1769], ["C", 0.0, 0.0, 0.1769], ["C", 0.1667, 0.3333, 0.1769], ["C", 0.3333, 0.6667, 0.1769], ["C", 0.3333, 0.1667, 0.1769], ["C", 0.5, 0.5, 0.1769], ["C", 0.6667, 0.8333, 0.1769], ["C", 0.5, 1.0, 0.1769], ["C", 0.6667, 0.3333, 0.1769], ["C", 0.8333, 0.6667, 0.1769], ["C", 0.8333, 0.1667, 0.1769], ["Si", 1.0, 0.5, 0.2178], ["Si", 0.1667, 0.8333, 0.2178], ["Si", 0.0, 0.0, 0.2178], ["Si", 0.1667, 0.3333, 0.2178], ["Si", 0.3333, 0.6667, 0.2178], ["Si", 0.3333, 0.1667, 0.2178], ["Si", 0.5, 0.5, 0.2178], ["Si", 0.6667, 0.8333, 0.2178], ["Si", 0.5, 1.0, 0.2178], ["Si", 0.6667, 0.3333, 0.2178], ["Si", 0.8333, 0.6667, 0.2178], ["Si", 0.8333, 0.1667, 0.2178], ["C", 0.1667, 0.6667, 0.2314], ["C", 0.3333, 0.0, 0.2314], ["C", 0.1667, 0.1667, 0.2314], ["C", 0.3333, 0.5, 0.2314], ["C", 0.5, 0.8333, 0.2314], ["C", 0.5, 0.3333, 0.2314], ["C", 0.6667, 0.6667, 0.2314], ["C", 0.8333, 0.0, 0.2314], ["C", 0.6667, 0.1667, 0.2314], ["C", 0.8333, 0.5, 0.2314], ["C", 0.0, 0.8333, 0.2314], ["C", 0.0, 0.3333, 0.2314], ["H", 0.1667, 0.6667, 0.2546], ["H", 0.3333, 0.0, 0.2546], ["H", 0.1667, 0.1667, 0.2546], ["H", 0.3333, 0.5, 0.2546], ["H", 0.5, 0.8333, 0.2546], ["H", 0.5, 0.3333, 0.2546], ["H", 0.6667, 0.6667, 0.2546], ["H", 0.8333, 0.0, 0.2546], ["H", 0.6667, 0.1667, 0.2546], ["H", 0.8333, 0.5, 0.2546], ["H", 0.0, 0.8333, 0.2546], ["H", 0.0, 0.3333, 0.2546], ["O", 0.4834, 0.3723, 0.915], ["Si", 0.9931, 0.847, 0.6405], ["Si", 0.6844, 0.0426, 0.8903], ["Si", 0.4285, 0.6263, 0.883], ["Hf", 0.6775, 0.6684, 0.6596], ["O", 0.5093, 0.9916, 0.6276], ["O", 0.9667, 0.4367, 0.8697], ["N", 0.325, 0.4505, 0.8743], ["O", 0.5012, 0.1281, 0.7883], ["O", 0.8696, 0.7458, 0.7287], ["O", 0.1557, 0.3387, 0.6291], ["Hf", 0.8084, 0.5232, 0.7154], ["O", 0.6383, 0.9228, 0.916], ["O", 0.7575, 0.9628, 0.868], ["Si", 0.7881, 0.2138, 0.7024], ["Hf", 0.1023, 0.3696, 0.8777], ["Hf", 0.5202, 0.229, 0.89], ["O", 0.8716, 0.1202, 0.6899], ["O", 0.7261, 0.5305, 0.6803], ["Si", 0.8679, 0.0831, 0.7736], ["O", 0.8269, 0.8188, 0.8386], ["N", 0.6413, 0.8395, 0.9633], ["O", 0.6851, 0.3486, 0.9649], ["N", 0.127, 0.4343, 0.9188], ["N", 0.962, 0.054, 0.8007], ["Hf", 0.6152, 0.98, 0.6606], ["N", 0.6726, 0.8246, 0.6918], ["O", 0.3439, 0.6677, 0.9652], ["N", 0.375, 0.847, 0.9261], ["O", 0.2508, 0.826, 0.7325], ["N", 0.0655, 0.1603, 0.8637], ["Si", 0.2344, 0.738, 0.7626], ["N", 0.2998, 0.3658, 0.7369], ["Hf", 0.4856, 0.9539, 0.8075], ["N", 0.9808, 0.6658, 0.8359], ["N", 0.0134, 0.0063, 0.6276], ["O", 0.159, 0.3924, 0.6855], ["O", 0.812, 0.6434, 0.9101], ["O", 0.129, 0.8281, 0.6287], ["O", 0.1115, 0.1232, 0.6885], ["Hf", 0.336, 0.43, 0.9319], ["O", 0.5077, 0.4949, 0.9641], ["Si", 0.4976, 0.3253, 0.6422], ["Hf", 0.8222, 0.0025, 0.9439], ["Hf", 0.3106, 0.3271, 0.6949], ["N", 0.9062, 0.3905, 0.7129], ["O", 0.6916, 0.1332, 0.7308], ["N", 0.8455, 0.1802, 0.9631], ["O", 0.4802, 0.5535, 0.6889], ["Si", 0.346, 0.9847, 0.9463], ["N", 0.0021, 0.5137, 0.9613], ["O", 0.3904, 0.8074, 0.7786], ["Si", 0.9275, 0.0551, 0.8844], ["Si", 0.6803, 0.8204, 0.8454], ["O", 0.0911, 0.9307, 0.8187], ["O", 0.3488, 0.1947, 0.6265], ["O", 0.3627, 0.7238, 0.8726], ["Hf", 0.6756, 0.2401, 0.7647], ["O", 0.576, 0.6684, 0.8625], ["O", 0.2957, 0.3376, 0.8148], ["O", 0.4057, 0.2323, 0.8564], ["O", 0.6604, 0.8276, 0.6304], ["Hf", 0.6713, 0.4877, 0.9381], ["Si", 0.92, 0.8804, 0.8081], ["Hf", 0.1003, 0.3989, 0.7313], ["Si", 0.1366, 0.797, 0.8203], ["O", 0.3339, 0.129, 0.9634], ["N", 0.5261, 0.4933, 0.6311], ["O", 0.6934, 0.4749, 0.8528], ["O", 0.2028, 0.3337, 0.965], ["O", 0.8446, 0.7, 0.626], ["N", 0.6391, 0.4009, 0.7433], ["O", 0.8412, 0.1475, 0.6297], ["Hf", 0.4912, 0.4487, 0.7596], ["O", 0.5932, 0.854, 0.8229], ["O", 0.1804, 0.6716, 0.6848], ["N", 0.8637, 0.1562, 0.9028], ["N", 0.8333, 0.7382, 0.7864], ["O", 0.1317, 0.7596, 0.7859], ["O", 0.832, 0.667, 0.9643], ["Hf", 0.1652, 0.5376, 0.654], ["O", 0.4539, 0.2888, 0.6758], ["O", 0.3914, 0.699, 0.719], ["N", 0.46, 0.6412, 0.919], ["N", 0.558, 0.0661, 0.8758], ["Hf", 0.1504, 0.1471, 0.8256], ["N", 0.1719, 0.8413, 0.9601], ["Si", 0.772, 0.7619, 0.7545], ["O", 0.7277, 0.0867, 0.7861], ["Hf", 0.8997, 0.9383, 0.7034], ["O", 0.9772, 0.2266, 0.7555], ["O", 0.0039, 0.4983, 0.6289], ["O", 0.9384, 0.9494, 0.9085], ["Hf", 0.3203, 0.8783, 0.882], ["O", 0.5708, 0.4878, 0.803], ["Hf", 0.9854, 0.8045, 0.9326], ["Si", 0.3174, 0.7861, 0.7041], ["O", 0.4912, 0.0152, 0.9663], ["N", 0.9174, 0.8257, 0.6728], ["O", 0.44, 0.9095, 0.6848], ["Hf", 0.178, 0.6477, 0.9348], ["O", 0.3256, 0.6581, 0.6287], ["N", 0.3025, 0.8852, 0.8356], ["O", 0.8116, 0.399, 0.7918], ["O", 0.3525, 0.061, 0.9123], ["Hf", 0.4689, 0.4295, 0.8423], ["Hf", 0.8953, 0.3385, 0.9343], ["Hf", 0.0162, 0.1645, 0.6529], ["O", 0.635, 0.3154, 0.6281], ["Hf", 0.7885, 0.5445, 0.8105], ["O", 0.8265, 0.9405, 0.7509], ["Hf", 0.9039, 0.5788, 0.8749], ["Si", 0.5363, 0.6905, 0.7119], ["N", 0.5941, 0.6585, 0.7453], ["Si", 0.4975, 0.7941, 0.9389], ["O", 0.9778, 0.9696, 0.9636], ["O", 0.1574, 0.5657, 0.7561], ["O", 0.6823, 0.178, 0.6752], ["O", 0.7312, 0.3606, 0.9101], ["N", 0.0953, 0.7378, 0.9021]]}, "definitions": "The barrier for holes is the channel's valence edge less the insulator's, and that for electrons is the insulator's conduction edge less the channel's. By our own rule, the glass's valence edge passes over one filled level for every 20 anions, which in oxides usually puts it 0.2 to 0.7 eV under the highest, and with nitrogen can put it further. Its conduction edge passes over up to as many empty levels that are spread over fewer than ten atoms.", "run_times": ["r²SCAN and HSE06 on the channel's crystal (8 atoms): 8 s on 16 vCPUs (Intel Xeon).", "melt, quench and vibrations of the glass with PET-MAD, 6 runs (110 atoms): 1,594 to 2,235 s each on 4 vCPUs (AMD EPYC).", "r²SCAN relaxation of the glass in the DFT code, 6 runs (110 atoms): 132 to 493 s each on 16 vCPUs (AMD EPYC, Intel Xeon).", "levels of the glass in the DFT code, once with HSE06 and twice with dielectric-dependent PBE0, 6 runs (110 atoms): 408 to 631 s each on 16 vCPUs (AMD EPYC, Intel Xeon).", "melt and quench of the insulator on the channel with PET-MAD, 10 runs (288 atoms): 636 to 1,786 s each on 16 vCPUs (AMD EPYC, Intel Xeon).", "r²SCAN relaxation of the stack in the DFT code, 10 runs (384 atoms): 231 to 625 s each on 16 vCPUs (AMD EPYC, Intel Xeon)."]}